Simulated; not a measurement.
{"formula": "Ga3O3(AsO4)", "space_group": "R3m", "property": "dielectric response", "method": {"name": "r²SCAN perturbation theory, at 0 K", "program": "dft", "known_error": "In our tests against measurements, in r²SCAN, electronic permittivities of main-group and closed-shell compounds were typically 4% too high (65 crystals), and static ones under 20 were 4% off (85, mostly measured at room temperature)."}, "notes": ["The indices and the reflectance, at normal incidence, hold well below the gap and above the vibrations, and the polarisability is by Clausius and Mossotti's relation. A single permittivity is a mean over directions, and the single index and the reflectance follow from the mean electronic permittivity. The principal indices are listed lowest first, and the birefringence is their spread.", "Tensors have x along a and y in the plane of a and b, and a Born tensor is that of the atom at its site's listed position, with a row for each direction of the field. An element's sites are numbered in the structure's order.", "The listed frequencies are harmonic, at Γ and transverse, with each degenerate set given once. Stability away from Γ wasn't calculated.", "The static permittivity is for a cell that keeps its shape, so it leaves out any part from a piezoelectric strain.", "The remaining notes are on the crystal's structure and ground state.", "The gap in r²SCAN is typically 20 to 30% too narrow, by our tests."], "structure": {"cell": {"a": 8.02, "c": 6.842}, "sites": [["Ga", "9b", 0.1281, 0.8719, 0], ["As", "3a", 0, 0, 0.5887], ["O", "3a", 0, 0, 0.8407], ["O", "9b", 0.2064, 0.7936, 0.7751], ["O", "9b", 0.2168, 0.7832, 0.2048]], "relaxed_in": "r²SCAN", "starting_structure": "a calculated one, made by putting other elements into a structure from the Materials Project or the Crystallography Open Database and relaxing it with the learned potential PET-OMat"}, "values": {"static_permittivity": 9.58, "electronic_permittivity": 3.46, "ionic_permittivity": 6.11, "refractive_index": 1.86, "principal_refractive_indices": [1.855, 1.864, 1.864], "birefringence": 0.01, "reflectance_below_the_gap": 0.091, "electronic_polarisability_Å3_per_formula_unit": 13.7, "static_permittivity_tensor": [[10.4, 0, 0], [0, 10.4, 0], [0, 0, 7.83]], "electronic_permittivity_tensor": [[3.48, 0, 0], [0, 3.48, 0], [0, 0, 3.44]], "born_charges_e": [{"site": "Ga", "mean": 3.21, "tensor": [[3.35, -0.24, 0.23], [-0.24, 3.07, -0.13], [0.08, -0.05, 3.22]]}, {"site": "As", "mean": 3.79, "tensor": [[3.77, 0, 0], [0, 3.77, 0], [0, 0, 3.83]]}, {"site": "O1", "mean": -2.13, "tensor": [[-1.73, 0, 0], [0, -1.73, 0], [0, 0, -2.92]]}, {"site": "O2", "mean": -1.98, "tensor": [[-1.94, -0.1, 0.47], [-0.1, -2.06, -0.27], [0.49, -0.28, -1.92]]}, {"site": "O3", "mean": -1.79, "tensor": [[-2.22, 0.58, -0.57], [0.58, -1.55, 0.33], [-0.61, 0.35, -1.6]]}], "infrared_active_frequencies_cm-1": [129, 174, 210, 222, 303, 307, 335, 357, 358, 403, 472, 558, 617, 666, 826, 958, 967], "permittivity_that_each_adds": [0.77, 0.18, 0.0, 1.93, 0.53, 0.01, 0.4, 0.4, 0.35, 0.04, 0.13, 0.69, 0.44, 0.02, 0.04, 0.18, 0.02], "other_optical_frequencies_cm-1": [39, 200, 570], "highest_polar_longitudinal_frequency_cm-1": 1007}, "ground_state": {"method": "r²SCAN", "program": "dft", "energy_above_hull_meV_per_atom": 16, "magnetic_order": "none"}, "notes_on_the_results": {"notes": ["Of the 6.11 that the ions add to the mean permittivity, 1.93 comes from the vibration at 222 cm⁻¹ (kinetic energy 85% O and 12% Ga), 0.77 from that at 129 cm⁻¹ (43% O, 31% Ga and 25% As) and 0.69 from that at 558 cm⁻¹ (91% O). The polar vibrations' mean frequency, weighted by what each adds and taken over inverse squares, is 234 cm⁻¹.", "The lowest optical vibration's kinetic energy is 80% O and 20% Ga, and the highest one's 99% O."]}, "run_times": {"this_property": ["r²SCAN DFPT Γ-point phonons, permittivity and Born charges with their ground state (11 atoms, 100 k-points, further k-points of its own for the field's response): 37 s on 4 vCPUs (Intel Xeon 6975P-C)."]}}